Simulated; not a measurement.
{"formula": "Ba2MnGaSe5", "space_group": "Cmc2_1", "property": "electric field gradients and quadrupole couplings", "method": {"name": "r²SCAN+rVV10", "program": "dft", "known_error": "In our tests on 74 crystals, none a known magnet or with a U, 83 quadrupole couplings lay typically 10% from the measured ones, but small ones can be far off, and in four salts with nearly degenerate d orbitals Fe's Mössbauer splittings were mostly 1.6 to 3 times too large."}, "notes": ["The gradients are for atoms at rest. Vzz is the tensor's principal value of largest size. A coupling is the size of eQVzz/h, for the isotope's tabulated quadrupole moment Q (Stone, IAEA, INDC(NDS)-0833, 2021). A site's number counts its element's sites in the structure's order.", "The gradients are those of the magnetic state, whose order, uneven filling of the orbitals or slight distortion can give a site a gradient or an asymmetry that the structure's symmetry forbids. Where it makes a site's atoms differ, the largest is given. An NQR line leaves out the hyperfine field of that order, which would split it.", "The remaining notes are on the crystal's structure and ground state.", "Without a U, r²SCAN+rVV10 can turn an insulating sulfide or selenide with moments into a metal, as r²SCAN did GaV₄S₈ in our tests, though most such metals had no gap in HSE06 either.", "r²SCAN+rVV10 can give a metal moments that are too large, or that the real one lacks, and can choose the wrong order."], "caution": "Some of these results are doubtful; see the notes after them.", "structure": {"cell": {"a": 4.119, "b": 18.338, "c": 13.066}, "sites": [["Ba", "4a", 0, 0.1206, 0], ["Ba", "4a", 0, 0.1367, 0.3749], ["Mn", "4a", 0, 0.2074, 0.6648], ["Ga", "4a", 0, 0.4349, 0.2564], ["Se", "4a", 0, 0.0612, 0.6487], ["Se", "4a", 0, 0.2926, 0.0419], ["Se", "4a", 0, 0.3097, 0.3126], ["Se", "4a", 0, 0.3419, 0.6836], ["Se", "4a", 0, 0.5036, 0.408]], "relaxed_in": "r²SCAN+rVV10", "starting_structure": "a calculated one from the Alexandria database"}, "values": {"sites": {"Ba1": {"Vzz_1e21_V_per_m2": -8.59, "asymmetry": 0.39, "isotope": "137Ba", "quadrupole_coupling_size_MHz": 49.0, "highest_NQR_line_MHz": 25.1}, "Ba2": {"Vzz_1e21_V_per_m2": 2.66, "asymmetry": 0.24, "isotope": "137Ba", "quadrupole_coupling_size_MHz": 15.2, "highest_NQR_line_MHz": 7.67}, "Mn": {"Vzz_1e21_V_per_m2": -1.95, "asymmetry": 0.61, "isotope": "55Mn", "quadrupole_coupling_size_MHz": 15.5, "highest_NQR_line_MHz": 4.39}, "Ga": {"Vzz_1e21_V_per_m2": -4.34, "asymmetry": 0.09, "Vzz_axis": "towards a neighbouring Se", "isotope": "69Ga", "quadrupole_coupling_size_MHz": 18.0, "highest_NQR_line_MHz": 8.99}, "Se1": {"Vzz_1e21_V_per_m2": 15.7, "asymmetry": 0.32}, "Se2": {"Vzz_1e21_V_per_m2": 18.9, "asymmetry": 0.76}, "Se3": {"Vzz_1e21_V_per_m2": -9.95, "asymmetry": 0.9}, "Se4": {"Vzz_1e21_V_per_m2": 24.1, "asymmetry": 0.24}, "Se5": {"Vzz_1e21_V_per_m2": 25.2, "asymmetry": 0.16}}}, "ground_state": {"method": "r²SCAN+rVV10", "program": "dft", "energy_above_hull_meV_per_atom": 68, "magnetic_order": "ferromagnetic", "kind_of_order_is_decided_in_this_method": false}, "notes_on_the_results": {"notes": ["Among the atoms of Ga, Vzz lies along 2 different directions.", "By Löwdin's projections, Ga's p orbital along the axis of Vzz holds 0.61 electrons, and the two across it 0.58 each on average. These counts move charge from anions to cations, so they compare only between sites with like neighbours, and to about 0.03 electron. In our tests an imbalance of under 0.2 electron followed the gradient poorly.", "At Ba1, Ba2, Mn, Se1, Se2, Se3, Se4 and Se5, a coarser mesh of k-points may change the gradient by up to a quarter, or by 0.04 × 10²¹ V/m² where it is small.", "Where the asymmetry is near 1, Vzz's sign and axis say little.", "The remaining notes are on the crystal's structure and ground state.", "The magnetic order is undecided, since the lowest states are too close to rank with confidence."]}, "run_times": {"this_property": ["r²SCAN+rVV10 single point with electric field gradients, 2 runs (18 atoms, spin-polarised): 2.4 min (180 k-points) and 3.8 min (432 k-points) on 16 vCPUs (AMD EPYC).", "r²SCAN+rVV10 single point (18 atoms, 180 k-points, spin-polarised): 3.1 min on 16 vCPUs (AMD EPYC).", "Together these used 2.5 vCPU-hours."]}}